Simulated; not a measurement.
{"formula": "Ni3In", "space_group": "Pm-3m", "property": "optical response and colour of a metal", "method": {"name": "r²SCAN", "program": "dft", "known_error": "In our tests on 21 metals, its reflectance near 633 nm missed the measured one by 4 percentage points in the median, but by 19 to 28 in copper, TiN and AuAl₂, and in an earlier test by 38 in VN."}, "notes": ["The spectrum is that of independent particles, without local fields or spin–orbit coupling. The free electrons' damping isn't calculated, but taken as 0.1 eV. The transitions between bands are smeared by 0.1 eV, and their lifetimes, which would smooth peaks and dips, are left out.", "A reflectance is a flat surface's at normal incidence, and the colour is that of its mirror reflection in daylight. They and ε are means over polarisations. The film is free-standing and has that mean ε, and the sunlight is AM1.5G. The sphere is far smaller than the wavelength, and a value for a range is a mean over photon energy.", "These are the figures of the magnetic order that is given, and can change much with that order. The plasma energy and colour can be far off if the moments are false.", "The lowest plasmon is taken as the first energy at which ε₁ rises through zero with an ε₂ under 2, or under 5 if that zero is sharp. The strongest peak of energy loss can lie far higher. Over 8 eV ε₁ often grazes zero, so the plasmon can be many eV wide, and another zero could have counted. Its energy hasn't been tested against measurement.", "The remaining notes are on the crystal's structure and ground state.", "A real form can lie above another if it is made at high pressure or temperature. DFT can also misrank two forms, as r²SCAN puts rutile above anatase, and hcp Co above bcc.", "r²SCAN can give a metal moments that are too large, or that the real one lacks, and can choose the wrong order."], "caution": "The crystal's structure or ground state is in some doubt; see the notes after the results.", "values": {"unscreened_plasma_energy_of_free_electrons_eV": 4.5, "lowest_plasmon_eV": 13.85, "interband_onset_eV": null, "reflectance_percent": {"450 nm": 53, "550 nm": 67, "633 nm": 71, "650 nm": 71}, "permittivity_at_633_nm": {"ε1": -15, "ε2": 19}, "interband_ε2": {"0.5 eV": 45, "0.75 eV": 85, "1 eV": 61, "1.25 eV": 49, "1.5 eV": 30, "2 eV": 18, "3 eV": 8.1, "5 eV": 8.2}, "plasmonic_quality_−ε1/ε2_at_633_nm": 0.77, "colour_CIELAB": {"L*": 85, "a*": 0, "b*": 12, "C*": 12}, "sunlight_absorbed_by_an_opaque_piece_percent": 33, "daylight_through_a_10_nm_film_percent": 29, "absorption_of_a_small_sphere_in_water_um2_per_um3": {"400 to 700 nm": 22, "700 to 1350 nm": 3.4}, "mean_interband_ε2_from_800_to_2500_nm": 57}, "structure": {"cell": {"a": 3.699}, "sites": [["Ni", "3c", 0, 0.5, 0.5], ["In", "1a", 0, 0, 0]], "relaxed_in": "r²SCAN", "starting_structure": "a calculated one from the Materials Project"}, "ground_state": {"method": "r²SCAN", "program": "dft", "energy_above_hull_meV_per_atom": 71, "magnetic_order": "ferromagnetic"}, "notes_on_the_results": {"notes": ["The mean ε₁ first rises through zero at 0.50 eV, but with an ε₂ of 61 that is too damped to count as a plasmon. The lowest zero that is sharp, or has little loss, is the plasmon at 13.85 eV.", "Up to 8 eV, the mean ε₂ of the transitions between bands has local peaks of 85 at 0.8 eV and 9.5 at 4.0 eV. It is already over 1 at 0.3 eV, the lowest energy that is looked at, so no onset is given. A clear window, in which it stays under 1 just above the plasmon, is looked for only where the plasmon lies under 5 eV.", "Between 0.5 and 5 eV, a small sphere of it in water absorbs with its most prominent peak at 3.16 eV, where its cross-section for each volume is 43 μm² per μm³ and ε is −1.8 + 7.4i. By 5 eV that cross-section has risen further, to 58. The sphere's plasmon needs ε₁ near −3.5 and a small ε₂.", "The remaining notes are on the crystal's structure and ground state.", "Another structure of this formula, one from the Materials Project in space group P6_3/mmc, lies 20 meV per atom below the crystal."]}, "run_times": {"this_property": ["r²SCAN single point with independent-particle optics (4 atoms, 4,394 k-points, 32 empty bands, spin-polarised): 4.6 min on 4 vCPUs (AMD EPYC)."]}}